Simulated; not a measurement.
{"formula": "AlN", "space_group": "P6_3mc", "property": "the elastic constants, and the bulk, shear and Young's moduli", "method": {"name": "small strains, starting from the crystal as relaxed in optB88-vdW", "program": "VASP 6.6.1", "run_in": "optB88-vdW", "as_run": ["VASP strained the relaxed crystal, in optB88-vdW."], "in_general": "The cell is strained slightly along each independent direction, its atoms are relaxed, and the elastic constants are read from the stresses, in the ground state's own method and magnetic order. The moduli are Hill's means for a dense polycrystal at 0 K. They say how a perfect crystal gives at first, and nothing of when it yields or breaks. Our DFT code, VASP or ABINIT gives the forces and stresses, and our own scripts fit the constants to them. Outside our DFT code they also relax the atoms, and they correct VASP's stress for its cutoff."}, "notes": ["VASP strained the relaxed crystal, in optB88-vdW."], "structure": {"cell": {"a": 3.123, "c": 5.013}, "sites": [["Al", "2b", "1/3", "2/3", 0], ["N", "2b", "1/3", "2/3", 0.3812]], "relaxed_in": "optB88-vdW", "starting_structure": "a measured one from the Crystallography Open Database"}, "values": {"bulk_modulus_in_GPa": 197, "shear_modulus_in_GPa": 125, "Young's_modulus_in_GPa": 310}, "notes_on_the_results": {"notes": ["Elastic constants in GPa (atoms relaxed under strains of about 1%, x along a and y in the plane of a and b): C₁₁ = 384, C₁₂ = 129, C₁₃ = 95.9, C₃₃ = 368, C₄₄ = 115.", "A polycrystal, by Hill's mean: bulk modulus 197 GPa, shear modulus 125 GPa, Young's modulus 310 GPa, Poisson's ratio 0.24."]}, "run_times": {"this_calculation": ["The learned potential PET-OMat, finite-difference Hessian to precondition DFT's relaxation, 4 runs (4 atoms): 10 to 13 s each on 4 vCPUs (AMD EPYC), summing to 47 s.", "VASP, optB88-vdW relaxation in a fixed cell for the elastic constants, 4 runs (4 atoms, 486 k-points): from 28 s (3 steps) to 35 s (2 steps) on 16 vCPUs, summing to 2.1 min.", "Together these used 36 vCPU-minutes."]}}